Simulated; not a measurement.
{"formula": "Y(BH4)3", "space_group": "Fm-3c", "property": "point defect", "of": {"defect": "Hf on Y's site"}, "method": {"name": "HSE06 supercell at one k-point, with the atoms held where r²SCAN left them after a search in PBEsol, and corrected for its size", "program": "VASP 6.6.1, with our DFT code for the band gap and the permittivities, and pydefect 0.10.1 for the correction"}, "notes": ["Only the nearest neighbours are listed, so longer bonds may be left out.", "Spin–orbit coupling is left out, though it is strong in the 5d shell of Hf, so any level or spin that involves that shell is less sure.", "The remaining notes are on the crystal's structure and ground state.", "The gap in r²SCAN is typically 20 to 30% too narrow, by our tests."], "caution": "Some of these results are doubtful; see the notes after them.", "structure": {"cell": {"a": 10.993}, "sites": [["Y", "8b", 0, 0, 0], ["B", "24c", 0.25, 0, 0], ["H", "96i", 0, 0.0927, 0.1886]], "relaxed_in": "r²SCAN", "starting_structure": "a calculated one from the Open Quantum Materials Database"}, "values": {"host_band_gap_eV": 5.89, "stable_charges": [1, 0], "transition_levels": [{"charges": "+1/0", "above_valence_band_eV": 4.75, "below_conduction_band_eV": 1.14}]}, "ground_state": {"method": "r²SCAN", "program": "our DFT code", "energy_above_hull_meV_per_atom": 0, "magnetic_order": "none"}, "notes_on_the_results": {"notes": ["Charges from +1 to −3 were calculated, in a supercell of 128 atoms whose images lie 11.0 Å apart. There, at one mean-value k-point, away from Γ, VASP relaxed 18 defect structures with PBEsol, and then, with r²SCAN, the best at each charge that the defect held. A relaxation stops, often at its first step in the second functional, once it is predicted to gain under 4 meV more in the first or 8 meV in the second, and that gain is counted. One that runs out of steps may have up to 50 meV left. The size correction (after Kumagai and Oba) uses a static permittivity of 5.0.", "VASP then ran HSE06 on three of the defect's structures and on the perfect cell, with the atoms held. Those are the states that were stable in r²SCAN or might become so, with any other spin that lay lowest in PBEsol but that neither of the two could hold, and the hybrid hasn't tested any other charge. The valence-band top is the perfect cell's highest level, moved by r²SCAN's step from its k-point to the true top, and the gap of 5.9 eV is HSE06's by our DFT code.", "As the Fermi level rises through the gap, the defect's charge goes from +1 to 0. (+1/0) lies 4.75 eV above the valence-band top and 1.14 eV below the conduction-band bottom. No negative state was found to be stable in the gap (though the crossing (0/−1) lies only 0.20 eV inside the conduction band).", "Counting from the valence-band top, the study from r²SCAN's energies, in the same gap, has (+1/0) at 4.69 eV.", "At a charge of +1, it has 12 H at 2.14 Å and 6 B at 2.61 Å, where Y had 12 H at 2.31 Å and 6 B at 2.75 Å. At a charge of 0, with one unpaired electron and 75% of the atoms' spin on one Hf, it has 12 H at 2.14 to 2.29 Å and 6 B at 2.61 to 2.73 Å, where Y had 12 H at 2.31 Å and 6 B at 2.75 Å.", "Where Hf has a partly filled d or f shell, its levels are less sure, since its structures and spins come from semilocal functionals, and a hybrid too can misplace such a shell. At a charge of −1 the extra electrons spread widely from each of the search's usual starting structures that settled in PBEsol, whose conduction band lies too low. So four distorted starting structures were relaxed again at a k-point where that band lies 0.63 eV higher. None gave a settled structure with those electrons localised in the gap. A DX centre isn't ruled out.", "HSE06 often makes so wide a gap too narrow, by a few tenths of an eV or, in the widest, by over 2 eV, so levels may lie further from one edge or both than is given, and one just inside the true gap may be missed."], "on_the_method": {"known_error": "Twenty donors' levels were 0.13 eV from measured ones on average, but the eight deeper than 0.1 eV were 0.3 off and the worst 1.2."}}, "run_times": {"this_property": ["Our DFT code, r²SCAN single point (32 atoms, 3×3×3 k-mesh): 4 s on 4 vCPUs (AMD EPYC).", "Our DFT code, HSE06 single point (32 atoms, 16 k-points): 14 s on 16 vCPUs (Intel Xeon).", "Our DFT code, r²SCAN single point with band energies (32 atoms, 4×4×4 k-mesh, bands at 4 k-points): 4 s on 4 vCPUs (AMD EPYC).", "Our DFT code, r²SCAN DFPT Γ-point phonons, permittivity and Born charges with their ground state (32 atoms, 3×3×3 k-mesh, further k-points of its own for the field's response): 15 s on 16 vCPUs (AMD EPYC).", "pydefect, finite-size charge corrections, 22 runs: 2 to 4 s each on 4 vCPUs (AMD EPYC), summing to 57 s.", "Its runs, timed or not, include those on the perfect crystal, and the semilocal search for the defect's structures."]}}